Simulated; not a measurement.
{"molecule": "FeI2(CO)4", "what": "The cross section and rate for the ionisation of tetracarbonyldiiodoiron by electrons, with its polarisability, in the gas", "formula": "C4FeI2O4", "ligands": {"CO": "carbonyl"}, "about": "Each species is calculated as one molecule in vacuum, in its lowest form found. Molecules are chosen to fill series, and some have never been made.", "series": ["The ions of Fe(CO)4X2, in the gas", "The ions of FeIₙ(CO)4, in the gas", "The ions of FeI2(CO)ₙ, in the gas"], "method": {"structure": "The lowest form found of the neutral, a singlet, from starts that the learned potential OrbMol-v2 proposed. It was relaxed in ωB97X-D3(BJ), in PySCF.", "cross_section": "The binary-encounter-Bethe (BEB) model of Kim and Rudd (Phys. Rev. A 50, 3954), a formula with no fitted constant, on the binding and kinetic energies of Hartree–Fock orbitals from PySCF 2.15.1. Those are in def2-TZVP. The level with the largest share (50%) of the orbital that ωB97X-D3(BJ)'s ion lacks is moved to ωB97M-V's vertical ionisation energy, as is any that lies above that, and the others keep Hartree–Fock's energies, which are often too deep. The rates depend strongly on those levels, so they're rougher than the peak. It's the total over all the ions that a collision gives, but leaves out excitation followed by autoionisation. Orbitals of like energies are listed together. Atoms beyond Ne have that basis uncontracted, and SBKJC core potentials, after Huo and Kim (Chem. Phys. Lett. 319, 576). Ionisation from those cores is left out.", "on_G₀W₀'s_levels": "The same sum, on ωB97X-D3(BJ)'s orbitals in that basis, with their binding energies from PySCF's G₀W₀ (density-fitted, by analytic continuation), and with no level moved. Each estimates a band of the photoelectron spectrum, without spin–orbit coupling, though beyond about 20 eV a real band often breaks up into satellites. Levels that DFT puts deeper than 40 eV only keep DFT's energies, and are marked so. A level's make-up is Löwdin's, in the free atoms' orbitals.", "dipole_and_polarisability": "ωB97M-V without its VV10 term, in PySCF, with all electrons in x2c-TZVPPall and diffuse functions. The polarisability is the electronic part alone, from the dipole in small static fields."}, "checks_against_measurements": ["On 1 measured peak cross section of a transition metal's compound, BEB on Hartree–Fock's levels is off by 0.30 Å² (2.0%), but that is too few to judge. BEB on G₀W₀'s levels is off by 9.7%.", "The rates, and the cross sections away from the peak, aren't checked.", "On 23 measured first photoelectron bands of transition metals' compounds (mostly closed shells), G₀W₀ is off by a mean of 0.25 eV (2.6%) and at most 0.7 eV, which passes the limit of 5% that was set beforehand. Their deeper levels aren't checked.", "On 16 measured polarisabilities (of hydrides, halides, three metallocenes and OsO4), ωB97M-V is off by a mean of 0.31 Å³ (3.6%), which passes the limit of 6% that was set beforehand, as do its trends. It had no case like this one, so this counts as unchecked."], "doubts": ["Some of these results are doubtful; see the notes after them."], "vertical_ionisation_energy_eV": {"ωB97M-V": 8.73, "PBE0-D3(BJ)": 8.36, "r²SCAN-D4": 8.19, "B2GP-PLYP-D3(BJ)": 8.75}, "Hartree–Fock_orbitals_[binding_eV,kinetic_eV,electrons]": [[9.7, 14.4, 4], [9.8, 22.2, 4], [11.0, 17.7, 2], [11.0, 28.0, 2], [15.3, 158.5, 2], [16.2, 167.5, 4, "moved to the ionisation energy"], [18.1, 54.0, 4], [18.5, 57.9, 4], [18.9, 53.9, 4], [19.2, 61.6, 4], [19.5, 49.2, 4], [19.7, 58.7, 2], [20.9, 49.7, 2], [23.2, 38.3, 2], [23.4, 71.4, 6], [23.6, 10.7, 2], [25.0, 35.2, 2], [42.9, 78.5, 8], [76.4, 104.0, 6], [116.9, 56.4, 2], [311.0, 436.1, 8], [563.8, 794.4, 8]], "BEB_cross_section_Å²": {"10 eV": 0.303, "12 eV": 2.32, "15 eV": 5.43, "20 eV": 9.42, "30 eV": 16.0, "50 eV": 21.5, "70 eV": 22.8, "100 eV": 22.4, "200 eV": 18.3, "500 eV": 11.2, "1000 eV": 6.91}, "its_peak": {"eV": 76, "Å²": 22.8}, "BEB_rate_coefficient_for_Maxwellian_electrons_m³_per_s": {"kT = 2 eV": {"value": 1e-15, "with_the_methods'_highest_and_lowest_ionisation_energies": [1e-15, 1.1e-15]}, "kT = 3 eV": {"value": 7e-15, "with_the_methods'_highest_and_lowest_ionisation_energies": [6.9e-15, 7.2e-15]}, "kT = 5 eV": {"value": 3.8e-14, "with_the_methods'_highest_and_lowest_ionisation_energies": [3.8e-14, 3.9e-14]}, "kT = 10 eV": {"value": 1.7e-13, "with_the_methods'_highest_and_lowest_ionisation_energies": [1.7e-13, 1.7e-13]}}, "on_G₀W₀'s_levels": {"G₀W₀_levels_[binding_eV,kinetic_eV,electrons,make-up]": [[8.8, 45.9, 4, "85% I 5p"], [9.3, 15.2, 4, "97% I 5p"], [10.2, 19.7, 2, "82% I 5p"], [10.6, 142.0, 6, "76% Fe 3d"], [10.8, 55.3, 2, "61% I 5p, 33% Fe 3d"], [15.7, 53.8, 4, "34% O 2p, 33% C 2s"], [16.1, 74.8, 2, "32% Fe 3d, 28% C 2s"], [17.2, 55.5, 10, "66% O 2p, 29% C 2p"], [17.6, 52.9, 6, "56% O 2p, 35% C 2p"], [18.0, 59.6, 2, "48% O 2p"], [20.0, 48.2, 2, "32% I 5s, 22% O 2p"], [20.1, 71.5, 6, "54% O 2p, 20% O 2s"], [20.5, 10.9, 2, "93% I 5s"], [21.2, 19.7, 2, "56% I 5s"], [36.3, 79.7, 8, "57% O 2s"], [65.2, 103.7, 6, "98% Fe 3p", "DFT's"], [100.5, 56.2, 2, "95% Fe 3s", "DFT's"], [284.4, 435.3, 8, "99% C 1s", "DFT's"], [526.7, 793.7, 8, "100% O 1s", "DFT's"]], "BEB_cross_section_Å²": {"10 eV": 0.651, "12 eV": 2.7, "15 eV": 5.67, "20 eV": 10.2, "30 eV": 17.7, "50 eV": 23.7, "70 eV": 25.1, "100 eV": 24.8, "200 eV": 20.3, "500 eV": 12.4, "1000 eV": 7.63}, "its_peak": {"eV": 78, "Å²": 25.2}, "BEB_rate_coefficient_for_Maxwellian_electrons_m³_per_s": {"kT = 2 eV": 1.2e-15, "kT = 3 eV": 7.8e-15, "kT = 5 eV": 4.2e-14, "kT = 10 eV": 1.9e-13}, "agreement": "Its first level, at 8.83 eV, is 1% below ωB97M-V's vertical ionisation energy without its spin–orbit shift. Its peak is 11% above that on Hartree–Fock's levels, and its rate at kT = 3 eV is 12% above theirs."}, "in_ωB97M-V": {"dipole_moment_D": 0.0, "mean_polarisability_Å³": 23.1}, "atoms_in_ωB97X-D3(BJ)_Å": "Fe 0.000 0.000 0.000; I -0.508 -0.136 2.514; I 0.508 0.135 -2.514; C 0.282 -1.837 -0.044; O 0.451 -2.949 -0.071; C 1.801 0.269 0.376; O 2.891 0.431 0.603; C -1.800 -0.269 -0.376; O -2.891 -0.431 -0.602; C -0.282 1.837 0.044; O -0.451 2.949 0.073", "notes_on_the_results": {"doubts": ["In the reference determinant of B2GP-PLYP-D3(BJ), FeI2(CO)4⁺ at the neutral's structure is a mixture of spins (⟨S²⟩ is 1.02, against 0.75 for a pure doublet), which makes B2GP-PLYP-D3(BJ) less sure."]}, "run_times": ["ωB97X-D3(BJ) relaxations of a neutral species, with its vibrations, and its single points in four functionals and with spin–orbit coupling, and its ions at that structure, its Hartree–Fock orbitals and its dipole in small fields, in PySCF (11 atoms): 3,017 s on 16 vCPUs (AMD EPYC).", "ωB97X-D3(BJ) single points of a neutral and its cation, with the neutral's Hartree–Fock orbitals and G0W0 levels, in PySCF (11 atoms): 354 s on 16 vCPUs (AMD EPYC)."]}